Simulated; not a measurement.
{"formula": "MgHfCoNi", "space_group": "F-43m", "property": "optical response and colour of a metal", "method": {"name": "r²SCAN", "program": "dft", "known_error": "In our tests on 21 metals, its reflectance near 633 nm missed the measured one by 4 percentage points in the median, but by 19 to 28 in copper, TiN and AuAl₂, and in an earlier test by 38 in VN."}, "notes": ["The spectrum is that of independent particles, without local fields or spin–orbit coupling. The free electrons' damping isn't calculated, but taken as 0.1 eV. The transitions between bands are smeared by 0.1 eV, and their lifetimes, which would smooth peaks and dips, are left out.", "A reflectance is a flat surface's at normal incidence, and the colour is that of its mirror reflection in daylight. They and ε are means over polarisations. The film is free-standing and has that mean ε, and the sunlight is AM1.5G. The sphere is far smaller than the wavelength, and a value for a range is a mean over photon energy. The dip is the lowest clear local minimum from 390 to 750 nm, and its place is only rough.", "These are the figures of the magnetic order that is given, and can change much with that order. The plasma energy and colour can be far off if the moments are false. Its magnetic order, with its orbitals, has less symmetry than the structure, and so adds to any difference between polarisations. Domains, or warmth, would average that part out.", "The lowest plasmon is taken as the first energy at which ε₁ rises through zero with an ε₂ under 2, or under 5 if that zero is sharp. The strongest peak of energy loss can lie far higher. Over 8 eV ε₁ often grazes zero, so the plasmon can be many eV wide, and another zero could have counted. Its energy hasn't been tested against measurement.", "The remaining notes are on the crystal's structure and ground state.", "r²SCAN puts the magnetic metals Cr, Fe and Co too low in energy beside many of their compounds, so one that has been made can seem unstable, most of all where that element is among its competing phases.", "r²SCAN can give a metal moments that are too large, or that the real one lacks, and can choose the wrong order."], "structure": {"cell": {"a": 6.176}, "sites": [["Mg", "4a", 0, 0, 0], ["Hf", "4b", 0.5, 0.5, 0.5], ["Co", "4c", 0.25, 0.25, 0.25], ["Ni", "4d", 0.75, 0.75, 0.75]], "relaxed_in": "r²SCAN", "starting_structure": "a calculated one from the Alexandria database"}, "values": {"unscreened_plasma_energy_of_free_electrons_eV": 4.21, "lowest_plasmon_eV": 14.59, "interband_onset_eV": null, "reflectance_percent": {"450 nm": 41, "550 nm": 52, "633 nm": 54, "650 nm": 55}, "permittivity_at_633_nm": {"ε1": -0.83, "ε2": 20}, "dip_in_reflectance": {"wavelength_nm": 410, "reflectance_percent": 41}, "interband_ε2": {"0.5 eV": 41, "0.75 eV": 25, "1 eV": 23, "1.25 eV": 22, "1.5 eV": 21, "2 eV": 19, "3 eV": 12, "5 eV": 9.2}, "plasmonic_quality_−ε1/ε2_at_633_nm": 0.04, "colour_CIELAB": {"L*": 77, "a*": -1, "b*": 10, "C*": 10}, "sunlight_absorbed_by_an_opaque_piece_percent": 45, "daylight_through_a_10_nm_film_percent": 28, "width_of_hyperbolic_range_eV": null, "absorption_of_a_small_sphere_in_water_um2_per_um3": {"400 to 700 nm": 17, "700 to 1350 nm": 6.2}, "mean_interband_ε2_from_800_to_2500_nm": 25}, "ground_state": {"method": "r²SCAN", "program": "dft", "energy_above_hull_meV_per_atom": 57, "magnetic_order": "antiferromagnetic"}, "notes_on_the_results": {"notes": ["The mean ε₁ first rises through zero at 1.21 eV, but with an ε₂ of 23 that is too damped to count as a plasmon. The lowest zero that is sharp, or has little loss, is the plasmon at 14.59 eV.", "The mean ε₂ of the transitions between bands is already over 1 at 0.3 eV, the lowest energy that is looked at, so no onset is given. A clear window, in which it stays under 1 just above the plasmon, is looked for only where the plasmon lies under 5 eV.", "At 633 nm, by axis, ε is −1.5 + 19i along a, −1.5 + 19i along b and 0.57 + 21i along c.", "The absorption of a small sphere of it in water has no strong, clear peak between 0.5 and 5 eV, but rises to 58 μm² per μm³ by 5 eV. The sphere's plasmon needs ε₁ near −3.5 and a small ε₂.", "From 1.83 eV to 2.04 eV, ε₁ is negative for one polarisation and positive for another, and that is the widest of several such stretches. But to count as hyperbolic it has to be larger in size than ε₂ in both, and no such range is 0.05 eV wide. Within that stretch it comes nearest at 1.91 eV, where ε is −1.1 + 20i along a and 1.4 + 22i along c.", "The order of its spins splits polarisations that the structure makes alike, so its contrast between polarisations and any hyperbolic range may owe something to that order, and aren't given as values."]}, "run_times": {"this_property": ["r²SCAN single point with independent-particle optics (8 atoms, 720 k-points, 180-point k-mesh for the optics, 140 bands, k·p interpolation between the k-points, spin-polarised): 2.6 min on 4 vCPUs (AMD EPYC)."]}}